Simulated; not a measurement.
{"formula": "SrSiO3", "space_group": "P2_1/c", "property": "surface energy and band edges", "of": {"face": "(1 0 -2)", "termination": "O (out of SrO), with Sr (out of SrO) at 0.39 Å and Si at 1.46 Å beneath it as cut"}, "method": {"name": "r²SCAN on a slab, with HSE06 for the band edges that are marked so", "program": "dft", "known_error": "In our tests on ten faces, ionisation energies were on average 0.4 eV off in HSE06 and 0.8 in r²SCAN, and up to 1.1 and 1.7 too low (MgO), and seven faces' affinities 0.3 and 0.4 eV off on average, and up to 0.9 and 1.2; the surface energy is untested."}, "notes": ["The band edges are the crystal's own, and leave out the face's states in the gap.", "The cut isn't flat, but goes round some atoms.", "The cut breaks 22.1 Sr–O (2.44 to 3.05 Å) bonds per nm², for the two new faces together.", "The slab is bare and stoichiometric. A learned potential (PET-OMat) chose its cut and starting positions, from which r²SCAN relaxed it, with its middle held. A reconstruction may have been missed.", "The remaining notes are on the crystal's structure and ground state.", "The measured crystal that matches it was made under high pressure, and may be only metastable at normal pressure.", "A real form can lie above another if it is made at high pressure or temperature. DFT can also misrank two forms, as r²SCAN puts rutile above anatase, and hcp Co above bcc.", "The gap in r²SCAN is typically 20 to 30% too narrow, by our tests."], "caution": "Some of these results are doubtful; see the notes after them.", "values": {"surface_energy_J_per_m2": 0.89, "ionisation_energy_eV": 5.63, "electron_affinity_eV": 0.15, "ionisation_energy_hse06_eV": 6.41, "electron_affinity_hse06_eV": -0.1, "gap_at_face_eV": 4.41, "filled_surface_states_above_valence_top_eV": 0.18, "empty_surface_states_below_conduction_bottom_eV": 0.89, "tensile_surface_stress_averaged_over_directions_N_per_m": 1.0, "outer_atoms_move_out_from_slab_middle_A": {"O": -0.07}}, "structure": {"cell": {"a": 7.476, "b": 6.079, "c": 13.487, "beta": 117}, "sites": [["Sr", "4e", 0.2151, 0.0994, 0.1256], ["Sr", "4e", 0.2565, 0.5907, 0.3404], ["Si", "4e", 0.1586, 0.0881, 0.4081], ["Si", "4e", 0.4505, 0.6498, 0.1183], ["O", "4e", 0.0122, 0.6163, 0.8529], ["O", "4e", 0.0564, 0.176, 0.8997], ["O", "4e", 0.3072, 0.0898, 0.3441], ["O", "4e", 0.318, 0.0596, 0.5422], ["O", "4e", 0.3979, 0.629, 0.5471], ["O", "4e", 0.4333, 0.6737, 0.2312]], "relaxed_in": "r²SCAN", "starting_structure": "a measured one from the Crystallography Open Database", "slab": {"atoms": 120, "thickness_A": 18.1, "surface_cell": {"a": 6.08, "b": 14.91, "gamma": 90.0}}}, "ground_state": {"method": "r²SCAN", "program": "dft", "energy_above_hull_meV_per_atom": 26, "magnetic_order": "none"}, "notes_on_the_results": {"notes": ["The lowest of the face's empty states lies only 1.04 eV under the vacuum level, and so may reach well outside the face.", "The remaining notes are on the crystal's structure and ground state.", "The crystal lies 26 meV per atom above another structure of this formula, a measured one (COD 2006166) in space group C2/c."]}, "run_times": {"this_property": ["The learned potential PET-OMat, first guess at the structure, which DFT may not use (40 atoms): 17 s on 4 vCPUs (AMD EPYC).", "The learned potential PET-OMat, screening and relaxations of candidate slabs, 4 runs: from 2.6 min (at most 128 atoms, 1 face) to 20 min (at most 128 atoms, 13 faces) on 16 vCPUs (AMD EPYC), summing to 37 min.", "r²SCAN relaxation in a fixed cell, 8 runs (cell with vacuum): from 26 s (40 atoms, 9 k-points, 6 steps) to 1.7 min (80 atoms, 9 k-points, 9 steps) on 16 vCPUs (AMD EPYC), summing to 8.8 min.", "r²SCAN single point, 13 runs: from 10 s (40 atoms, 24 k-points) to 84 s (120 atoms, 8 k-points, cell with vacuum) on 16 vCPUs (AMD EPYC), summing to 7.3 min.", "r²SCAN single point (40 atoms, 4 k-points, cell with vacuum): 32 s on 4 vCPUs (AMD EPYC).", "r²SCAN single point with band energies, 4 runs (cell with vacuum): from 94 s (80 atoms, 12 k-points, bands at 16 k-points) to 2.9 min (120 atoms, 8 k-points, bands at 14 k-points) on 16 vCPUs (AMD EPYC), summing to 8.4 min.", "r²SCAN single point with band energies, 2 runs (40 atoms, bands at 1 k-point): 18 s (12 k-points) and 21 s (18 k-points) on 4 vCPUs (AMD EPYC).", "HSE06 single point with band energies (40 atoms, 12 k-points, bands at 1 k-point): 47 s on 16 vCPUs (AMD EPYC).", "HSE06 single point, 3 runs (cell with vacuum): from 7.2 min (40 atoms, 4 k-points) to 62 min (80 atoms, 2 k-points) on 16 vCPUs (AMD EPYC), summing to 81 min.", "Together these used 38 vCPU-hours.", "These runs were for 4 cuts of its faces together."]}}